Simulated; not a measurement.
{"formula": "Sc3IrO", "space_group": "Cmcm", "property": "Mössbauer parameters", "of": {"nucleus": "193Ir"}, "method": {"name": "r²SCAN", "program": "dft", "known_error": "These runs use's own PAW data, which differ from the ground state's."}, "notes": ["Spin–orbit coupling is left out, which can move the gradients at and beside Ir. In our tests it moved some heavy elements' by next to nothing, and Bi's in Bi₂Se₃ by over half."], "caution": "The crystal's structure or ground state is in some doubt; see the notes after the results.", "values": {"sites": {"Ir": {"isomer_shift_mm_per_s": 2.15, "quadrupole_splitting_mm_per_s": 3.24, "Vzz_1e21_V_per_m2": 19.9, "asymmetry": 0.59, "Vzz_axis": "along a"}}}, "structure": {"cell": {"a": 3.294, "b": 11.535, "c": 8.476}, "sites": [["Sc", "4c", 0, 0.0531, 0.25], ["Sc", "8f", 0, 0.3665, 0.0598], ["Ir", "4c", 0, 0.74, 0.25], ["O", "4a", 0, 0, 0]], "relaxed_in": "r²SCAN", "starting_structure": "a calculated one from the Alexandria database"}, "ground_state": {"method": "r²SCAN", "program": "dft", "energy_above_hull_meV_per_atom": 40, "magnetic_order": "none"}, "notes_on_the_results": {"notes": ["The parameters are for atoms at rest. Velocities are for the γ ray of 73 keV. The splitting has the sign of eQVzz, for the ground level's tabulated quadrupole moment Q of +751 mb (Stone, IAEA, INDC(NDS)-0833, 2021).", "By Löwdin's projections in the DFT code, Ir's d orbitals hold 8.11 electrons, and dxy + dx²−y² − (dxz + dyz)/2 − dz² is +0.04, with z along the axis of Vzz. These counts move charge from anions to cations, so they compare only between sites with like neighbours, and to about 0.03 electron. A positive imbalance makes Vzz more positive, but uneven p orbitals, which aren't counted, often outweigh it.", "The isomer shift is against Ir metal, from the density at the nucleus by a straight line that is fitted to the measured shifts of 7 sites. So few sites make the known error itself unsure, and five of them are complex ions, which we calculated in salts of our own choice.", "The remaining notes are on the crystal's structure and ground state.", "Another structure of this formula, one built by analogy with a form of Sc₃AuO, in space group R-3c, lies 21 meV per atom below the crystal."]}, "run_times": {"this_property": ["r²SCAN single point with electric field gradients (10 atoms, 2,430 k-points): 3.4 min on 4 vCPUs (Intel Xeon).", "r²SCAN single point with electric field gradients on a coarser k-mesh as a check (10 atoms, 1,176 k-points): 81 s on 4 vCPUs (Intel Xeon).", "r²SCAN single point (10 atoms, 600 k-points): 35 s on 4 vCPUs (AMD EPYC).", "Together these used 21 vCPU-minutes."]}}